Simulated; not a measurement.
{"formula": "Bi2CoSnO6", "space_group": "P2_1/c", "property": "phonon spectrum", "method": {"name": "harmonic phonons by finite displacements in r²SCAN+U", "program": "The DFT code for the forces and phonopy 4.13 for the interpolation, with our own scripts for the force constants and sums", "known_error": "In our tests of r²SCAN on magnetic insulators, mostly with a U, the highest optical frequency at Γ, without any longitudinal shift, was typically 1% from the measured one and at worst 35% (17 crystals), and the entropy, which lacks the spins' part, up to 22% too low (4)."}, "notes": ["The force constants are from frozen waves at 8 distinct wavevectors, on a superlattice that is at least 11 Å across.", "Its magnetic state has less symmetry than its space group, as has any distortion that comes with it, which can split modes, and where it makes two kinds of one named point, the softer is listed.", "The LO–TO splitting is from Born charges and ε∞ found by perturbation theory with PBEsol+U, on the crystal as relaxed in PBEsol+U, with a U of 3.32 eV on Co, so the longitudinal modes and the highest frequency are less sure than the rest.", "The sums over the modes are given whether or not the crystal survives to each temperature, and leave out anharmonicity, thermal expansion and the spins' part.", "An instability between the calculated wavevectors could be missed, as could a weak one to a uniform strain.", "The Debye temperature is that of a Debye spectrum with the same mean frequency, and can lie far from the usual one, which rests on the sound waves.", "The dispersion's lines are in the reciprocal axes of the conventional cell, and run from Γ up to the wave that doubles the primitive cell. A point with * is interpolated, which is least sure for the lowest branches, and can make a real mode imaginary. At ζ = 0 the longitudinal modes have their shift for that direction. The moments make some equivalent directions unlike. Each line is only one of those, and its indices don't say which.", "Wavevectors q are in the reciprocal axes of the conventional cell.", "The vibrations are calculated without spin–orbit coupling, which can shift them with such heavy atoms.", "The remaining notes are on the crystal's structure and ground state.", "In our tests on oxides, the gap in r²SCAN with a U missed measured ones by 0.5 eV on average, and was about as often too wide as too narrow.", "With spin–orbit coupling a gap in r²SCAN+U is usually too narrow, so it needn't be nearer the real one than the gap without.", "r²SCAN+U can choose the wrong magnetic order, or give one to a crystal that really has none."], "caution": "The crystal's structure or ground state is in some doubt; see the notes after the results.", "values": {"has_imaginary_modes": false, "highest_frequency_cm-1": 609, "optical_frequencies_at_gamma_cm-1": [41, 56, 60, 77, 78, 79, 80, 106, 110, 122, 126, 127, 134, 136, 154, 184, 194, 199, 203, 209, 210, 214, 224, 225, 234, 243, 248, 250, 251, 256, 269, 278, 282, 319, 326, 333, 350, 362, 374, 388, 393, 395, 397, 422, 433, 450, 456, 495, 498, 500, 520, 532, 535, 541, 545, 593, 599], "frequencies_at_zone_boundary_cm-1": {"q = (1/2, 0, 0)": [35, 41, 42, 67, 68, 76, 78, 80, 82, 84, 91, 93, 139, 140, 141, 144, 165, 169, 172, 175, 175, 189, 191, 197, 208, 212, 216, 224, 236, 240, 251, 253, 257, 261, 267, 271, 319, 329, 331, 367, 368, 379, 388, 409, 427, 430, 433, 457, 461, 464, 485, 486, 496, 526, 532, 540, 574, 590, 601, 607], "q = (0, 1/2, 0)": [41, 41, 54, 54, 64, 64, 76, 76, 88, 88, 99, 99, 125, 125, 150, 150, 162, 162, 178, 178, 185, 185, 196, 196, 205, 205, 215, 215, 228, 228, 245, 245, 287, 287, 290, 290, 334, 334, 361, 362, 376, 376, 393, 393, 422, 422, 448, 448, 451, 451, 498, 498, 503, 503, 536, 536, 579, 579, 601, 601], "q = (0, 1/2, 1/2)": [45, 45, 49, 49, 67, 67, 80, 80, 86, 86, 100, 100, 132, 132, 154, 154, 166, 166, 178, 179, 185, 185, 191, 191, 215, 215, 216, 216, 227, 227, 248, 248, 275, 275, 281, 281, 338, 338, 353, 353, 378, 378, 393, 393, 427, 428, 459, 459, 466, 466, 487, 487, 492, 492, 515, 515, 588, 588, 604, 604], "q = (1/2, 1/2, 1/2)": [47, 47, 51, 51, 68, 68, 74, 74, 78, 78, 124, 124, 133, 133, 141, 141, 147, 147, 155, 155, 182, 182, 189, 190, 191, 191, 228, 228, 230, 230, 248, 248, 285, 285, 294, 294, 319, 319, 357, 357, 377, 378, 378, 378, 402, 402, 461, 461, 472, 472, 498, 498, 529, 529, 544, 544, 553, 553, 601, 601], "q = (1/2, 0, 1/2)": [47, 47, 58, 58, 65, 65, 71, 71, 86, 86, 105, 105, 119, 120, 138, 138, 161, 161, 166, 166, 182, 182, 190, 190, 205, 205, 234, 234, 235, 235, 250, 250, 255, 255, 295, 296, 328, 328, 352, 352, 370, 370, 391, 392, 430, 430, 431, 431, 461, 461, 507, 507, 516, 516, 536, 536, 572, 572, 604, 604], "q = (0, 0, 1/2)": [49, 49, 55, 55, 60, 60, 80, 80, 97, 97, 102, 102, 124, 124, 132, 132, 175, 175, 180, 180, 197, 197, 219, 220, 221, 222, 227, 227, 244, 244, 252, 252, 264, 264, 275, 275, 333, 333, 356, 356, 380, 380, 396, 396, 408, 408, 457, 457, 464, 464, 474, 474, 504, 504, 536, 536, 576, 576, 599, 599], "q = (1/2, 1/2, 0)": [51, 51, 52, 52, 72, 72, 73, 73, 89, 89, 103, 103, 131, 131, 139, 139, 149, 149, 162, 162, 170, 170, 188, 188, 204, 204, 215, 215, 241, 241, 247, 247, 272, 272, 280, 280, 336, 336, 350, 351, 374, 375, 385, 386, 429, 429, 456, 456, 479, 479, 498, 498, 504, 504, 524, 524, 573, 573, 605, 605]}, "dispersion_cm-1": {"(ζ, 0, 0)": {"ζ = 0": [0, 0, 0, 56, 60, 76, 77, 78, 79, 85, 106, 110, 122, 127, 134, 136, 154, 161, 184, 197, 199, 204, 209, 214, 223, 224, 234, 243, 247, 248, 251, 256, 269, 277, 278, 282, 319, 326, 333, 350, 374, 388, 393, 395, 397, 422, 433, 442, 456, 478, 495, 498, 516, 520, 533, 535, 545, 573, 593, 599], "ζ = 1/4*": [39, 42, 49, 54, 70, 71, 77, 82, 84, 88, 93, 101, 111, 135, 142, 144, 151, 164, 172, 178, 184, 192, 203, 213, 215, 218, 229, 233, 241, 244, 248, 253, 256, 261, 281, 286, 311, 329, 353, 362, 368, 374, 383, 405, 409, 424, 437, 446, 457, 485, 485, 504, 508, 515, 529, 534, 566, 579, 600, 601], "ζ = 1/2": [35, 41, 42, 67, 68, 76, 78, 80, 82, 84, 91, 93, 139, 140, 141, 144, 165, 169, 172, 175, 175, 189, 191, 197, 208, 212, 216, 224, 236, 240, 251, 253, 257, 261, 267, 271, 319, 329, 331, 367, 368, 379, 388, 409, 427, 430, 433, 457, 461, 464, 485, 486, 496, 526, 532, 540, 574, 590, 601, 607]}, "(0, ζ, 0)": {"ζ = 0": [0, 0, 0, 41, 56, 60, 77, 78, 80, 80, 106, 110, 122, 126, 132, 136, 148, 157, 194, 195, 203, 206, 209, 210, 220, 224, 225, 235, 243, 248, 249, 251, 269, 278, 282, 317, 326, 333, 350, 362, 373, 374, 388, 393, 397, 416, 422, 433, 450, 461, 495, 500, 507, 530, 532, 541, 545, 592, 593, 599], "ζ = 1/4*": [29, 31, 44, 62, 66, 66, 73, 75, 77, 85, 100, 101, 104, 139, 140, 147, 154, 157, 187, 190, 197, 199, 203, 204, 209, 214, 215, 222, 230, 240, 242, 261, 280, 285, 286, 302, 330, 331, 356, 364, 367, 383, 390, 394, 408, 418, 432, 439, 446, 469, 482, 502, 506, 524, 533, 536, 560, 589, 597, 600], "ζ = 1/2": [41, 41, 54, 54, 64, 64, 76, 76, 88, 88, 99, 99, 125, 125, 150, 150, 162, 162, 178, 178, 185, 185, 196, 196, 205, 205, 215, 215, 228, 228, 245, 245, 287, 287, 290, 290, 334, 334, 361, 362, 376, 376, 393, 393, 422, 422, 448, 448, 451, 451, 498, 498, 503, 503, 536, 536, 579, 579, 601, 601]}, "(0, 0, ζ)": {"ζ = 0": [0, 0, 0, 56, 60, 77, 78, 79, 79, 106, 110, 122, 126, 127, 134, 135, 151, 154, 184, 194, 199, 204, 209, 214, 224, 225, 234, 243, 246, 248, 250, 256, 269, 278, 282, 287, 319, 326, 333, 360, 374, 388, 393, 395, 397, 422, 433, 444, 450, 456, 495, 498, 505, 520, 535, 541, 545, 577, 593, 599], "ζ = 1/4*": [29, 31, 50, 54, 56, 73, 74, 80, 87, 98, 103, 114, 124, 128, 134, 134, 160, 164, 184, 190, 198, 202, 209, 217, 223, 227, 229, 238, 244, 246, 250, 257, 268, 272, 275, 277, 322, 334, 346, 358, 376, 385, 394, 395, 401, 417, 438, 450, 458, 460, 487, 497, 503, 505, 534, 540, 562, 578, 596, 599], "ζ = 1/2": [49, 49, 55, 55, 60, 60, 80, 80, 97, 97, 102, 102, 124, 124, 132, 132, 175, 175, 180, 180, 197, 197, 219, 220, 221, 222, 227, 227, 244, 244, 252, 252, 264, 264, 275, 275, 333, 333, 356, 356, 380, 380, 396, 396, 408, 408, 457, 457, 464, 464, 474, 474, 504, 504, 536, 536, 576, 576, 599, 599]}}, "density_of_states": {"bin_width_cm-1": 40, "percent_of_modes": [1, 12, 8, 8, 10, 10, 8, 3, 6, 7, 4, 6, 6, 4, 4, 3]}, "mean_frequency_cm-1": 279, "mean_frequency_by_element_cm-1": {"Bi": 97, "Co": 190, "Sn": 208, "O": 367}, "debye_temperature_of_the_mean_frequency_K": 536, "widest_gap_cm-1": 0, "zero_point_energy_meV_per_atom": 52.0, "vibrational_free_energy_meV_per_atom": {"50 K": 51, "100 K": 49, "200 K": 35, "298 K": 13, "600 K": -94, "1000 K": -292}, "vibrational_entropy_J_per_K_mol_atoms": {"50 K": 2.8, "100 K": 8.0, "200 K": 17.7, "298 K": 25.4, "600 K": 41.2, "1000 K": 53.6}, "isochoric_heat_capacity_J_per_K_mol_atoms": {"50 K": 4.9, "100 K": 10.5, "200 K": 17.6, "298 K": 20.8, "600 K": 23.8, "1000 K": 24.5}, "isochoric_specific_heat_at_298_K_J_per_g_K": 0.301, "mean_on_site_force_constant_N_per_m": {"Bi": 175, "Co": 139, "Sn": 394, "O": 146}, "rms_displacement_along_one_axis_at_298_K_Å": {"Bi": 0.088, "Co": 0.077, "Sn": 0.064, "O": 0.097}, "rms_displacement_along_one_axis_at_0_K_Å": {"Bi": 0.033, "Co": 0.041, "Sn": 0.03, "O": 0.061}, "rms_displacement_by_axis_at_298_K_Å": {"Bi": {"a": 0.078, "b": 0.08, "c": 0.097}, "Co": {"a": 0.076, "b": 0.084, "c": 0.073}, "Sn": {"a": 0.065, "b": 0.065, "c": 0.062}, "O": {"a": 0.091, "b": 0.096, "c": 0.099}}}, "structure": {"cell": {"a": 5.52, "b": 5.895, "c": 9.603, "beta": 124.59}, "sites": [["Bi", "4e", 0.2408, 0.0475, 0.751], ["Co", "2a", 0, 0, 0], ["Sn", "2d", 0.5, 0, 0.5], ["O", "4e", 0.1361, 0.1825, 0.4506], ["O", "4e", 0.2743, 0.696, 0.4475], ["O", "4e", 0.3668, 0.0367, 0.2507]], "relaxed_in": "r²SCAN+U (U = 2.3 eV on Co)", "starting_structure": "a calculated one from the Alexandria database"}, "ground_state": {"method": "r²SCAN+U", "program": "dft", "energy_above_hull_meV_per_atom": 50, "magnetic_order": "antiferromagnetic"}, "notes_on_the_results": {"notes": ["The optical frequencies at Γ are without the shift of the longitudinal modes, which takes none above the highest.", "The zone's boundary is listed only where a wave doubles the cell. The softest mode there has 88% of its kinetic energy on Bi.", "The spectrum has no gap wider than 6 cm⁻¹.", "The forces are those of its calculated antiferromagnetic order at 0 K.", "The remaining notes are on the crystal's structure and ground state.", "The ground state's band edges weren't searched for again with spin–orbit coupling, so its gap with that may be too wide."]}, "run_times": {"this_property": ["r²SCAN+U single point, 289 runs (spin-polarised): from 31 s (40 atoms, 32 k-points) to 6.5 min (80 atoms, 16 k-points) on 16 vCPUs, summing to 10 h.", "PBEsol+U single point, 3 runs (40 atoms, spin-polarised): from 16 s (16 k-points) to 36 s (90 k-points) on 16 vCPUs, summing to 72 s.", "PBEsol+U search for the lowest filling of the orbitals (40 atoms, 8 k-points, spin-polarised, light settings): 3.1 min on 16 vCPUs (AMD EPYC).", "PBEsol+U relaxation (40 atoms, 16 k-points, spin-polarised, 6 steps): 26 s on 16 vCPUs (AMD EPYC).", "PBEsol+U single point with band energies, 4 runs (40 atoms, 90 k-points, spin-polarised): from 39 s to 84 s (both of those: bands at 17 k-points) on 16 vCPUs, summing to 4.3 min.", "PBEsol+U DFPT permittivity and Born charges with their ground state (40 atoms, 36 k-points, further k-points of its own for the field's response, spin-polarised): 7.0 min on 16 vCPUs (Intel Xeon).", "phonopy, phonon spectrum and thermal properties from given force constants (20 atoms): 33 s on 4 vCPUs (Intel Xeon).", "phonopy, phonon density of states from given force constants (20 atoms): 13 s on 4 vCPUs (Intel Xeon).", "phonopy, phonon dispersion from given force constants (20 atoms): 2 s on 4 vCPUs (Intel Xeon).", "Together these used 166 vCPU-hours."]}}